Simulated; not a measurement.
{"material": "Pm-3m PrHg(100) on Fm-3m NbN(100)", "family": "joints between two conductors", "design": {"substrate": "NbN", "film": "PrHg", "fit": 1}, "method": "One abrupt interface between two stoichiometric slabs in vacuum, at 0 K, with the film strained to the substrate. Indices are on the axes of each space group's standard setting. Each crystal was relaxed beforehand in r²SCAN+rVV10 in VASP. The learned potential PET-MAD ranked its faces and endings, and with D3 chose the arrangement, and but for magnetic metals and some other magnets set the film's thinning and inner displacements and each slab's far face, which DFT holds as they are. r²SCAN+rVV10 in our DFT code (PAW, 480 eV, dipole correction) relaxed up to 6 Å on each side of the interface, and the same atoms of each slab alone, for up to three pairs of endings. The values are those of the pair with the highest work of separation less the cost of its two cuts, which is the potential's less what the bare slabs gain in DFT. That pair's bare substrate is then looked up in a table, made once beforehand, of the slabs that this library's calculations relaxed for the same cut of that face. The lowest in the same cell and on the same k-mesh is taken, unless one on another mesh, or in a smaller cell that tiles this one, is clearly lower. Any with more paired anions is passed over. The table's slab is run as it stands, in this cell and on this k-mesh, and here it's 0.06 J/m² lower than the search's own. So the work of separation, the substrate's bare levels and the contact potential are that slab's. The bare film is the search's own, and may not be its lowest.", "check_against_measurements": {"summary": "The works were compared with published values for 30 pairs. The 6 pairs of solid elements, whose values rest on estimated surface energies, were 0.27 J/m² off (root mean square), but the 24 of a metal on a carbide, nitride or boride, mostly measured as liquid drops and then raised by 28% (the median by which the solid metals' calculated surface energies exceed their liquids' measured surface tensions), were 1.3 J/m² too high on average, and their differences hardly beat predicting none (1.15 against 1.26 J/m²). The work functions of 41 faces, nearly all of elements, were 0.31 eV off, and 0.11 eV too low on average. Works between other compounds, and the distance, are unchecked. About a fifth of the library was added after this comparison: most of its magnets, ordered alloys and semimetals, every crystal of over 24 atoms, and those with Pr, Nd or a noble gas.", "properties": {"work of separation": {"bar": "missed, with an error in a change of 1.18 J/m², against a bar of 0.45 and 1.44 for predicting no change", "least_change_taken_as_resolved": "1.45 J/m²"}, "contact potential": {"bar": "missed, with an error in a change of 0.41 eV, against a bar of 0.30 and 0.82 for predicting no change", "least_change_taken_as_resolved": "0.45 eV"}}}, "warnings": ["The 4f electrons of Pr are held in the core, as for a trivalent atom, by pslibrary's PAW files with an added f projector that was set by agreement with VASP.", "Nothing tests how far the two crystals would react in time, or whether this interface could be grown. Other faces, endings or oxygen contents can give very different values."], "caution": "Some of these results are doubtful; see the notes after them.", "substrate": {"formula": "NbN", "space_group": "Fm-3m", "lattice_lengths_A": [4.404, 4.404, 4.404], "face": "(100)", "cells_in_the_ending": 1, "outer_planes_before_relaxing": "NbN, NbN at 2.2 Å", "on_the_relaxed_bare_face": "each element's outermost atom lies at a depth of 0.0 Å for N and 0.3 Å for Nb", "bare_work_function_eV": 3.11}, "film": {"formula": "PrHg", "space_group": "Pm-3m", "lattice_lengths_A": [3.825, 3.825, 3.825], "face": "(100)", "cells_in_the_ending": 1, "outer_planes_before_relaxing": "Pr, Hg at 1.9 Å", "on_the_relaxed_bare_face": "each element's outermost atom lies at a depth of 0.0 Å for Pr and 1.5 Å for Hg", "note": "The lattice lengths are the unstrained crystal's, and the bare levels the strained film's.", "bare_work_function_eV": 3.05}, "fit": "5 cells of PrHg(100) on 8 of NbN(100), with [02-1] along [001], in 77.6 Å² and 136 atoms; the film is strained by +3.0% and +3.0% in the plane and −6.2% along its normal", "values": {"work_of_separation_J_per_m2": 1.88, "shortest_distance_across_A": 2.46, "contact_potential_eV": -0.05}, "standard_errors": {}, "definitions": {"work_of_separation_J_per_m2": "The energy to part the interface into two relaxed slabs, with the film still strained.", "shortest_distance_across_A": "The shortest distance between an atom of the substrate and one of the film.", "contact_potential_eV": "The film's work function less the substrate's, on the bare faces that join."}, "search": ["the learned potential PET-MAD, with D3's dispersion, relaxed 32 placings of 2 pairs of endings, and has a work of separation of 1.80 J/m² for this one, against its own bare slabs", "NbN ends, before relaxing and in one cell of its face, in NbN, NbN at 2.2 Å", "PrHg ends, before relaxing and in one cell of its face, in Pr, Hg at 1.9 Å", "the potential has no spin, and was given La in place of Pr"], "other_endings": ["with PrHg ending in Hg, Pr at 1.9 Å, the search's own cells rank 0.53 J/m² behind in the same DFT, and that pair was taken no further"], "bonding": "shortest distance across 2.46 Å (Pr–N, the film's atom first); contacts within 1.17 times their covalent radii and 0.7 Å of both atoms' shortest: Pr–N 7.7 per nm² at 2.46–3.07 Å, Pr–Nb 5.2 per nm² at 3.08–3.21 Å", "structure": {"cell_A": [[6.229, 6.229, 0.0], [-6.229, 6.229, 0.0], [0.0, 0.0, 40.32]], "symbols": "Nb N Nb N Nb N Nb N Nb N Nb N Nb N Nb N Nb N Nb N Nb N Nb N Nb N Nb N Nb N Nb N Nb N Nb N Nb N Nb N Nb N Nb N Nb N Nb N Nb N Nb N Nb N Nb N Nb N Nb N Nb N Nb N Nb N Nb N Nb N Nb N Nb N Nb N Nb N Nb N Nb N Nb N Nb N Nb N Nb N Nb N Nb N Nb N Hg Pr Hg Pr Hg Pr Hg Pr Hg Pr Hg Pr Hg Pr Hg Pr Hg Pr Hg Pr Hg Pr Hg Pr Hg Pr Hg Pr Hg Pr Hg Pr Hg Pr Hg Pr Hg Pr Hg Pr", "substrate_atoms": 96, "positions_from_the_learned_potential_A": [[-1.55, 4.67, 7.02], [-3.11, 3.12, 6.74], [-3.11, 3.12, 8.94], [-1.56, 4.67, 9.13], [-1.56, 4.67, 11.3], [-3.11, 3.11, 11.3], [-3.04, 3.36, 13.4], [-1.31, 4.73, 13.57], [-1.36, 4.73, 15.83], [-3.04, 3.33, 15.62], [-3.04, 3.15, 17.81], [-1.4, 4.74, 18.05], [-1.55, 7.79, 7.02], [-3.11, 6.23, 6.74], [-3.11, 6.23, 8.94], [-1.56, 7.79, 9.13], [-1.56, 7.79, 11.3], [-3.11, 6.23, 11.3], [-2.87, 6.29, 13.4], [-1.49, 8.03, 13.57], [-1.5, 8.0, 15.84], [-2.9, 6.29, 15.66], [-2.95, 6.32, 17.91], [-1.35, 7.86, 18.0], [-4.67, 7.79, 7.02], [-6.22, 6.23, 6.74], [0.0, 0.0, 8.94], [1.56, 1.56, 9.13], [-4.67, 7.79, 11.3], [-6.23, 6.23, 11.3], [0.08, 0.24, 13.4], [-4.43, 7.85, 13.59], [-4.46, 7.84, 15.88], [0.07, 0.19, 15.64], [0.16, 0.22, 17.87], [-4.47, 7.96, 18.1], [1.56, 4.67, 7.02], [0.01, 3.12, 6.74], [0.0, 3.12, 8.94], [1.56, 4.67, 9.13], [1.56, 4.67, 11.3], [0.0, 3.11, 11.3], [0.25, 3.17, 13.39], [1.63, 4.91, 13.55], [1.62, 4.86, 15.77], [0.21, 3.17, 15.6], [0.17, 3.23, 17.79], [1.78, 4.77, 18.04], [1.56, 7.79, 7.02], [0.01, 6.23, 6.74], [0.0, 6.23, 8.94], [1.56, 7.79, 9.13], [1.56, 7.79, 11.3], [0.0, 6.23, 11.3], [0.06, 6.47, 13.39], [1.8, 7.85, 13.57], [1.74, 7.86, 15.8], [0.05, 6.45, 15.62], [0.26, 6.21, 17.78], [1.59, 7.93, 18.1], [-4.67, 4.67, 7.02], [0.01, 9.34, 6.74], [0.0, 9.34, 8.94], [-4.67, 4.67, 9.13], [1.56, 10.9, 11.3], [0.0, 9.34, 11.3], [0.25, 9.41, 13.39], [-4.6, 4.91, 13.59], [-4.6, 4.88, 15.86], [0.21, 9.41, 15.6], [0.09, 9.55, 17.82], [-4.55, 4.8, 18.08], [-1.55, 10.9, 7.02], [-3.11, 9.34, 6.74], [3.12, 3.12, 8.94], [4.67, 4.67, 9.13], [-1.56, 10.9, 11.3], [-3.11, 9.34, 11.3], [3.19, 3.35, 13.4], [-1.31, 10.96, 13.56], [-1.36, 10.94, 15.81], [3.17, 3.31, 15.61], [-2.89, 9.5, 17.83], [4.77, 4.93, 17.98], [-1.55, 1.56, 7.02], [3.12, 6.23, 6.74], [3.12, 6.23, 8.94], [-1.56, 1.56, 9.13], [-1.56, 1.56, 11.3], [3.11, 6.23, 11.3], [3.37, 6.29, 13.39], [-1.48, 1.79, 13.58], [-1.47, 1.76, 15.84], [3.34, 6.28, 15.61], [3.13, 6.49, 17.74], [-1.45, 1.71, 18.16], [-2.74, 6.02, 33.58], [2.24, 2.28, 31.88], [-2.74, 6.03, 29.98], [2.24, 2.29, 28.08], [-2.75, 6.03, 26.29], [2.12, 2.35, 24.44], [-2.65, 6.26, 22.58], [1.81, 2.13, 20.57], [0.99, 4.77, 33.58], [-0.25, 7.26, 31.88], [1.0, 4.78, 29.98], [-0.25, 7.27, 28.08], [0.99, 4.78, 26.29], [-0.12, 7.22, 24.4], [1.2, 5.05, 22.21], [-0.61, 7.77, 20.41], [2.24, 8.51, 33.58], [0.99, 11.0, 31.88], [2.24, 8.52, 29.98], [0.99, 11.01, 28.08], [2.24, 8.52, 26.29], [1.0, 10.96, 24.35], [2.41, 8.14, 22.24], [1.6, 10.85, 20.56], [-0.25, 1.03, 33.58], [-1.5, 3.53, 31.88], [-0.25, 1.05, 29.98], [-1.5, 3.54, 28.08], [-0.25, 1.05, 26.29], [-1.57, 3.56, 24.24], [-0.34, 1.02, 22.6], [-1.39, 3.86, 20.48], [-1.5, 9.75, 33.58], [3.48, 6.02, 31.88], [-1.49, 9.77, 29.98], [3.48, 6.03, 28.08], [-1.5, 9.77, 26.29], [3.49, 6.02, 24.46], [-1.58, 9.63, 22.8], [4.33, 5.43, 20.42]], "relaxed_positions_A": [[-1.55, 4.67, 7.02], [-3.11, 3.12, 6.74], [-3.11, 3.12, 8.94], [-1.56, 4.67, 9.13], [-1.56, 4.67, 11.3], [-3.11, 3.11, 11.3], [-3.27, 3.14, 13.43], [-1.55, 4.52, 13.5], [-1.5, 4.7, 15.73], [-3.11, 3.17, 15.66], [-3.2, 2.96, 17.79], [-1.54, 4.62, 17.9], [-1.55, 7.79, 7.02], [-3.11, 6.23, 6.74], [-3.11, 6.23, 8.94], [-1.56, 7.79, 9.13], [-1.56, 7.79, 11.3], [-3.11, 6.23, 11.3], [-2.9, 6.27, 13.48], [-1.56, 8.03, 13.46], [-1.58, 7.71, 15.63], [-3.15, 6.16, 15.71], [-3.16, 6.29, 17.84], [-1.49, 7.74, 17.87], [-4.67, 7.79, 7.02], [-6.22, 6.23, 6.74], [0.0, 0.0, 8.94], [1.56, 1.56, 9.13], [-4.67, 7.79, 11.3], [-6.23, 6.23, 11.3], [0.03, -0.04, 13.42], [-4.62, 7.7, 13.61], [-4.63, 7.77, 15.85], [0.03, 0.06, 15.67], [0.02, 0.15, 17.82], [-4.65, 7.8, 18.32], [1.56, 4.67, 7.02], [0.01, 3.12, 6.74], [0.0, 3.12, 8.94], [1.56, 4.67, 9.13], [1.56, 4.67, 11.3], [0.0, 3.11, 11.3], [0.18, 3.12, 13.41], [1.46, 4.83, 13.55], [1.54, 4.66, 15.76], [-0.0, 3.09, 15.61], [0.14, 3.07, 17.75], [1.69, 4.67, 18.11], [1.56, 7.79, 7.02], [0.01, 6.23, 6.74], [0.0, 6.23, 8.94], [1.56, 7.79, 9.13], [1.56, 7.79, 11.3], [0.0, 6.23, 11.3], [-0.24, 6.27, 13.44], [1.52, 7.71, 13.56], [1.55, 7.8, 15.8], [0.03, 6.26, 15.65], [0.17, 6.12, 17.77], [1.43, 7.79, 18.2], [-4.67, 4.67, 7.02], [0.01, 9.34, 6.74], [0.0, 9.34, 8.94], [-4.67, 4.67, 9.13], [1.56, 10.9, 11.3], [0.0, 9.34, 11.3], [0.14, 9.42, 13.41], [-4.58, 4.81, 13.59], [-4.76, 4.67, 15.83], [-0.03, 9.26, 15.62], [0.04, 9.42, 17.77], [-4.68, 4.71, 18.1], [-1.55, 10.9, 7.02], [-3.11, 9.34, 6.74], [3.12, 3.12, 8.94], [4.67, 4.67, 9.13], [-1.56, 10.9, 11.3], [-3.11, 9.34, 11.3], [2.95, 3.19, 13.43], [-1.56, 10.87, 13.49], [-1.45, 10.93, 15.73], [3.17, 3.14, 15.64], [-3.17, 9.29, 17.78], [4.64, 4.75, 17.87], [-1.55, 1.56, 7.02], [3.12, 6.23, 6.74], [3.12, 6.23, 8.94], [-1.56, 1.56, 9.13], [-1.56, 1.56, 11.3], [3.11, 6.23, 11.3], [3.1, 6.21, 13.41], [-1.55, 1.58, 13.49], [-1.56, 1.56, 15.75], [3.14, 6.19, 15.63], [3.03, 6.42, 17.71], [-1.54, 1.63, 18.07], [-2.91, 5.92, 33.3], [2.07, 2.18, 31.61], [-2.9, 5.93, 29.7], [2.07, 2.19, 27.81], [-2.91, 5.93, 26.01], [1.96, 2.26, 24.21], [-2.8, 6.1, 22.52], [1.73, 2.06, 20.73], [0.83, 4.67, 33.3], [-0.42, 7.17, 31.61], [0.83, 4.69, 29.7], [-0.42, 7.17, 27.81], [0.83, 4.68, 26.01], [-0.25, 7.1, 24.17], [1.08, 5.05, 21.97], [-0.74, 7.69, 20.36], [2.08, 8.41, 33.3], [0.83, 10.9, 31.61], [2.08, 8.42, 29.7], [0.83, 10.91, 27.81], [2.07, 8.42, 26.01], [0.81, 10.94, 24.16], [2.49, 8.0, 21.76], [1.37, 10.8, 20.58], [-0.42, 0.93, 33.3], [-1.66, 3.43, 31.61], [-0.41, 0.95, 29.7], [-1.66, 3.44, 27.81], [-0.42, 0.95, 26.01], [-1.73, 3.4, 24.03], [-0.65, 0.86, 22.24], [-1.45, 4.02, 20.33], [-1.66, 9.65, 33.3], [3.32, 5.92, 31.61], [-1.66, 9.67, 29.7], [3.32, 5.93, 27.81], [-1.66, 9.67, 26.01], [3.3, 5.95, 24.16], [-1.73, 9.5, 22.75], [4.03, 5.03, 20.27]], "largest_force_eV_per_A": 0.066}, "notes_on_the_results": {"warnings": ["The joined cell has rearranged, moving an atom of Pr in PrHg by 1.2 Å, and another search could end elsewhere.", "The method joins the film to the table's slab again only where under 0.5 J/m² of work is left, so this joined cell is the search's own, and may not be the lowest. A lower one would have a higher work, and could have another line-up and dipole.", "The comparison with measurements had each search's own bare slabs and joined cell, so it doesn't test a work that is found this way."]}, "run_times": ["structure search with the learned potential PET-MAD and D3 (136 atoms): 202 s on 16 vCPUs (AMD EPYC).", "r²SCAN+rVV10 relaxation of a slab in our DFT code, 4 runs (96 to 136 atoms): 123 to 969 s each on 16 vCPUs (AMD EPYC, Intel Xeon).", "r²SCAN+rVV10 single point of a slab in our DFT code, 2 runs (96 to 136 atoms): 96 to 397 s each on 16 vCPUs (AMD EPYC).", "r²SCAN+rVV10 relaxation of a slab in our DFT code, 2 runs (40 atoms): 183 to 288 s each on 16 vCPUs (AMD EPYC, Intel Xeon).", "r²SCAN+rVV10 single point of a slab in our DFT code, 3 runs (40 to 136 atoms): 114 to 1,376 s each on 16 vCPUs (AMD EPYC, Intel Xeon).", "r²SCAN+rVV10 relaxation of a slab in our DFT code (136 atoms): 1,621 s on 16 vCPUs (AMD EPYC).", "r²SCAN+rVV10 single point of the table's slab in our DFT code (96 atoms): 81 s on 16 vCPUs (AMD EPYC)."]}